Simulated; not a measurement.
{"formula": "SiSeS", "space_group": "C2/m", "property": "phonon spectrum", "method": {"name": "harmonic phonons by finite displacements in r²SCAN+rVV10", "program": "Our DFT code for the forces and phonopy 4.13 for the interpolation, with our own scripts for the force constants and sums", "known_error": "In our tests of r²SCAN, 11 of 136 crystals with a measured structure had an imaginary mode, and in 7 crystals whose lowest mode was at 20i to 73i cm⁻¹, VASP's lay within 9 cm⁻¹ of it."}, "notes": ["The LO–TO splitting is from Born charges and ε∞ found by perturbation theory in our DFT code with r²SCAN.", "The optical frequencies at Γ are without the shift of the longitudinal modes.", "The zone's boundary is listed only where a wave doubles the cell.", "A negative frequency is an imaginary one.", "Wavevectors q are in the reciprocal axes of the conventional cell.", "The remaining notes are on the crystal's structure and ground state.", "The gap in r²SCAN+rVV10 is typically 20 to 30% too narrow, by our tests."], "caution": "Some of these results are doubtful; see the notes after them.", "structure": {"cell": {"a": 11.296, "b": 5.684, "c": 5.688, "beta": 120.38}, "sites": [["Si", "4g", 0, 0.2439, 0], ["Se", "4i", 0.3734, 0, 0.6543], ["S", "4i", 0.1137, 0, 0.9046]], "relaxed_in": "r²SCAN+rVV10", "starting_structure": "a calculated one from the Open Quantum Materials Database"}, "values": {"has_imaginary_modes": null, "highest_frequency_cm-1": 588, "optical_frequencies_at_gamma_cm-1": [61, 120, 125, 135, 166, 167, 227, 272, 349, 375, 428, 437, 471, 570, 574], "highest_longitudinal_frequency_at_gamma_cm-1": 584, "frequencies_at_zone_boundary_cm-1": {"q = (1, 0, 1/2)": [-5, 19, 42, 59, 108, 126, 126, 166, 171, 227, 273, 349, 379, 428, 437, 475, 576, 585], "q = (0, 0, 1/2)": [28, 33, 38, 59, 109, 121, 135, 163, 168, 229, 272, 349, 376, 428, 437, 487, 577, 578], "q = (1, 0, 0)": [32, 51, 55, 56, 118, 120, 127, 159, 162, 230, 273, 349, 381, 428, 438, 484, 581, 588], "q = (1/2, 1/2, 0)": [36, 46, 75, 82, 107, 120, 151, 173, 178, 180, 282, 363, 366, 432, 472, 537, 556, 577], "q = (1/2, 1/2, 1/2)": [54, 57, 65, 81, 108, 109, 150, 172, 176, 183, 282, 363, 364, 432, 482, 527, 546, 585]}, "dispersion_cm-1": {"(ζ, 0, 0)": {"ζ = 0": [0, 0, 0, 61, 120, 125, 135, 167, 167, 227, 272, 349, 375, 428, 437, 480, 574, 577], "ζ = 1/4*": [12, 17, 19, 61, 119, 124, 134, 165, 166, 227, 272, 349, 376, 428, 438, 481, 575, 579], "ζ = 1/2*": [23, 32, 37, 60, 119, 122, 132, 163, 164, 228, 273, 349, 378, 427, 439, 483, 577, 583], "ζ = 3/4*": [30, 44, 50, 59, 118, 120, 129, 160, 162, 229, 273, 349, 380, 427, 438, 484, 580, 587], "ζ = 1": [32, 51, 55, 56, 118, 120, 127, 159, 162, 230, 273, 349, 381, 428, 438, 484, 581, 588]}, "(0, ζ, 0)": {"ζ = 0": [0, 0, 0, 61, 120, 125, 135, 166, 167, 227, 275, 349, 375, 428, 471, 539, 570, 574], "ζ = 1/4*": [14, 28, 69, 90, 104, 119, 121, 172, 176, 207, 279, 356, 371, 430, 470, 545, 566, 571], "ζ = 1/2*": [27, 47, 77, 84, 107, 118, 150, 174, 177, 180, 283, 363, 366, 432, 472, 534, 564, 574], "ζ = 3/4*": [50, 56, 67, 90, 98, 111, 118, 172, 173, 213, 280, 356, 371, 430, 479, 481, 579, 580], "ζ = 1": [32, 51, 55, 56, 118, 120, 127, 159, 162, 230, 273, 349, 381, 428, 438, 484, 581, 588]}, "(0, 0, ζ)": {"ζ = 0": [0, 0, 0, 61, 120, 125, 135, 167, 167, 227, 272, 349, 375, 428, 437, 486, 571, 574], "ζ = 1/8*": [9, 10, 23, 58, 118, 125, 135, 166, 167, 227, 272, 349, 375, 428, 438, 486, 570, 577], "ζ = 1/4*": [18, 19, 42, 53, 114, 123, 135, 165, 168, 228, 272, 349, 375, 428, 438, 487, 571, 579], "ζ = 3/8*": [26, 27, 45, 55, 110, 122, 135, 163, 168, 229, 272, 349, 376, 428, 438, 487, 574, 580], "ζ = 1/2": [28, 33, 38, 59, 109, 121, 135, 163, 168, 229, 272, 349, 376, 428, 437, 487, 577, 578]}}, "density_of_states": {"bin_width_cm-1": 40, "percent_of_modes": [5, 14, 15, 5, 13, 3, 3, 3, 4, 7, 6, 5, 4, 3, 10], "percent_imaginary": "<0.1"}, "mean_frequency_cm-1": null, "zero_point_energy_meV_per_atom": null, "vibrational_entropy_J_per_K_mol_atoms": null, "isochoric_heat_capacity_J_per_K_mol_atoms": null}, "ground_state": {"method": "r²SCAN+rVV10", "program": "our DFT code", "energy_above_hull_meV_per_atom": 15, "magnetic_order": "none"}, "notes_on_the_results": {"notes": ["The force constants are from frozen waves at 6 distinct wavevectors, on a superlattice that is at least 11 Å across. One more wave was calculated, where the interpolation was imaginary.", "It isn't settled whether any mode is imaginary. The lowest calculated mode is 5i cm⁻¹ at q = (1, 0, 1/2). That mode's stiffness is within the calculation's noise of zero. It has 57% of its kinetic energy on Se, 23% on S and 20% on Si, and moves the atoms mostly along b.", "The sums over the modes don't count as values, since they need every mode to be real, which is in doubt. With every imaginary mode taken as a real one of the same size, the sums over the zone give a mean frequency of 260 cm⁻¹, a zero-point energy of 48.3 meV per atom, and at 298 K an entropy of 29.7 and a heat capacity of 21.1 J/(K·mol of atoms). The lowest gap in the spectrum runs from 151 to 159 cm⁻¹.", "The dispersion's lines are in the reciprocal axes of the conventional cell, and run from Γ up to the wave that doubles the primitive cell. A point with * is interpolated, which is least sure for the lowest branches, and can make a real mode imaginary. At ζ = 0 the longitudinal modes have their shift for that direction. Here the interpolation may well make the lowest modes too soft."]}, "run_times": {"this_property": ["Our DFT code, r²SCAN+rVV10 single point, 14 runs (6 atoms, 192 k-points): 12 to 27 s each on 4 vCPUs (AMD EPYC), summing to 4.8 min.", "Our DFT code, r²SCAN+rVV10 single point, 48 runs: from 12 s (12 atoms, 96 k-points) to 24 s (18 atoms, 64 k-points) on 16 vCPUs, summing to 13 min.", "Our DFT code, r²SCAN DFPT permittivity and Born charges with their ground state (6 atoms, 120 k-points, further k-points of its own for the field's response): 9 s on 16 vCPUs (AMD EPYC).", "phonopy, phonon spectrum and thermal properties from given force constants (6 atoms): 2 s on 4 vCPUs (AMD EPYC).", "phonopy, phonon density of states from given force constants (6 atoms): 2 s on 4 vCPUs (AMD EPYC).", "phonopy, phonon dispersion from given force constants (6 atoms): 1 s on 4 vCPUs (AMD EPYC).", "Together these used 3.8 vCPU-hours."]}}